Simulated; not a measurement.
{"material": "amorphous SiO₂/largely crystalline HfO₂ with an oxide layer of 50% La and 50% Th", "family": "dipole layers between amorphous silica and largely crystalline hafnia", "design": {"dopant": "Th", "codopant": "La", "share": 50}, "added_cations_1e14_per_cm2": {"La": 3.63, "Th": 3.63}, "method": "Learned potentials made this structure. NEP89 quenched the two films, and PET-MAD relaxed them, and then, with every mass set to 25 u, melted the middle of the stack at 5000 K, held it at 3200 K for 4.5 ps, cooled it to 1400 K in 9 ps and then to 100 K, and relaxed it. r²SCAN at 500 eV (PAW, Γ point, dipole correction) then relaxed it for up to 12 steps, towards 0.12 eV/Å. Atoms tagged 0 stayed where the potentials put them, and those tagged 2 moved as one body. The undoped stacks' and crystalline oxides' values were calculated beforehand in the DFT code, with the same PAW files. A threshold shift is the vacuum step of a blank, which is the same stack with a layer of HfO₂, less this stack's.", "check_against_measurements": "This method missed its check: for six elements, differences between mean shifts were 0.32 V off, where 0.25 was allowed and predicting no change gives 0.44. That supports a large change's direction, and not its size. The other quantities are unchecked. No measured shift was compared for Th.", "limits": "There is no silicon channel, gate metal or fixed charge, and the layer was put at the interface by hand. The potentials have no explicit long-range electrostatics. PET-MAD's energies favour large dipoles more than r²SCAN's do, so it probably exaggerates differences between layers. The slab's free faces can set its gap. The melt's height is fixed by an assumed volume for each oxide, which the added thickness mostly repeats.", "note": "This is one small glass. Its step scatters from glass to glass by 0.6 to 1.2 V, depending on the layer, so only the mean of many is a prediction. A state's shares are as the DFT code divides it among the atoms, and another division would give other shares.", "zero_of_the_shifts": "The blank only adds HfO₂ to HfO₂, which should shift nothing, yet its vacuum step lies 0.26 ± 0.05 V from that of the stack with no layer, for an unknown cause. So the zero of these shifts is unsure by about that much, and those from the blank were mostly more negative than the measured ones.", "threshold_shift_of_all_cells_V": {"mean": -0.472, "standard_error": 0.069, "cells": 128, "mean_from_the_stack_with_no_layer": -0.207}, "r2SCAN": {"vacuum_step_hafnia_less_silica_eV": -2.169, "slab_gap_eV": 3.729, "highest_filled_state_shares": {"Si": 0.03, "O": 0.92, "Hf": 0.0, "Th": 0.05, "La": 0.0}, "lowest_empty_state_shares": {"Si": 0.0, "O": 0.4, "Hf": 0.6, "Th": 0.0, "La": 0.0}, "threshold_shift_V": 0.765, "largest_force_left_eV_per_angstrom": 0.091, "dopants": {"La": {"effective_coordination_number": 5.59, "oxygen_bond_angstrom": 2.448, "share_of_its_oxygens_on_Si": 0.62, "share_of_its_oxygens_on_Hf": 0.43}, "Th": {"effective_coordination_number": 4.53, "oxygen_bond_angstrom": 2.267, "share_of_its_oxygens_on_Si": 0.65, "share_of_its_oxygens_on_Hf": 0.18}}, "Si_O_Si_bridges": 37, "oxygens_on_one_Si": 22, "O_O_bonds": 0}, "structure_from_the_learned_potentials": {"cell_angstrom": [10.5, 10.5, 29.0], "elements": "Si O Si O O Si Si O Si O O O O Si O Si O O O O Si O Si O O Si Si Si O O O O Si O O Si O O O Si O O O Si O Si O O O O O O O Si Si O O O O O O O Si Si Si O Si O O Si O O O Hf O O O Hf Hf O Hf O O O O O O O O O O Hf O O O Hf O O O Hf O O O O O Hf O O O Hf O Hf O Hf Hf O Hf O O O O O Hf Hf O Hf Hf O O O Hf O Hf Hf O O Hf O O O Hf O Hf Hf O Th O O Th O O La O Th Th O La La O O O O O O La O", "tags": "0000110001101111111110100001111010101101010011010100110011100000000011001221112122121221222111111121221122212212212212111222111122122112212221111111111111111111111111", "positions_angstrom": [[4.75, 7.036, 8.413], [2.42, 5.132, 5.667], [0.911, 1.338, 5.932], [9.968, 1.146, 5.163], [6.806, 4.544, 9.982], [7.461, 5.748, 9.082], [4.015, 5.354, 6.045], [6.361, 6.863, 8.623], [9.177, 10.267, 5.596], [7.775, 1.834, 14.216], [8.474, 4.977, 16.132], [8.077, 5.046, 7.766], [0.16, 3.601, 9.664], [5.156, 2.491, 16.665], [4.339, 7.8, 9.78], [8.962, 1.381, 15.218], [2.277, 4.726, 10.549], [10.42, 2.131, 14.885], [4.451, 0.138, 9.096], [10.431, 8.324, 9.728], [1.366, 4.601, 9.19], [4.184, 5.686, 7.654], [3.639, 9.32, 9.666], [8.884, 2.545, 7.878], [4.571, 6.675, 5.257], [6.017, 2.934, 6.02], [1.333, 4.062, 6.261], [7.438, 3.956, 11.346], [2.236, 8.859, 8.948], [6.347, 3.166, 12.216], [2.048, 6.734, 12.494], [9.097, 10.41, 7.236], [9.001, 6.526, 16.411], [2.568, 8.235, 5.276], [5.911, 1.062, 16.94], [8.727, 3.839, 6.905], [2.062, 4.313, 13.244], [6.756, 1.245, 9.71], [7.56, 3.459, 5.815], [9.174, 6.197, 11.604], [10.188, 4.301, 6.268], [8.676, 2.862, 11.187], [1.618, 2.688, 5.426], [0.97, 7.788, 8.629], [1.1, 6.164, 8.771], [10.185, 2.392, 10.653], [4.386, 8.223, 7.353], [3.186, 9.563, 11.274], [6.209, 0.022, 7.272], [9.87, 1.029, 9.725], [0.701, 8.116, 7.094], [10.209, 9.089, 5.076], [0.003, 5.264, 11.714], [1.618, 5.263, 11.981], [6.171, 10.5, 5.642], [0.667, 1.459, 7.532], [8.622, 6.331, 10.058], [3.929, 8.41, 13.792], [5.686, 9.668, 12.208], [5.818, 1.536, 5.181], [7.659, 10.104, 5.066], [1.819, 3.884, 7.782], [4.148, 8.184, 5.73], [5.887, 1.155, 8.382], [1.2, 8.951, 5.79], [4.926, 4.071, 5.628], [9.696, 1.158, 8.122], [5.078, 9.391, 5.141], [9.433, 7.58, 12.332], [4.131, 9.559, 12.644], [1.77, 10.483, 5.802], [5.759, 2.565, 7.591], [6.586, 7.847, 20.286], [4.238, 2.572, 23.51], [0.238, 9.576, 21.921], [6.691, 4.481, 20.239], [2.296, 4.475, 16.374], [5.19, 9.584, 19.818], [6.904, 7.822, 22.407], [1.234, 9.554, 18.25], [4.241, 6.071, 23.508], [3.095, 0.823, 23.931], [7.008, 2.566, 18.789], [5.537, 7.821, 23.879], [1.115, 9.769, 13.806], [0.24, 6.074, 21.921], [5.489, 9.575, 21.923], [9.321, 7.85, 20.047], [0.286, 4.322, 23.876], [8.014, 2.572, 22.118], [8.017, 6.073, 22.116], [2.722, 4.44, 18.4], [9.053, 9.565, 18.17], [7.913, 7.681, 16.45], [4.06, 0.908, 19.879], [5.238, 6.093, 19.826], [9.197, 10.291, 15.306], [1.36, 0.787, 20.196], [8.345, 4.323, 23.929], [0.048, 6.158, 19.771], [5.486, 2.574, 21.922], [3.097, 7.823, 23.93], [4.064, 7.836, 20.015], [1.351, 7.798, 20.189], [0.235, 2.571, 21.918], [9.49, 2.571, 23.506], [3.094, 4.323, 23.934], [3.822, 9.574, 18.183], [5.536, 4.321, 23.879], [9.493, 9.572, 23.509], [6.597, 0.665, 20.238], [9.49, 6.071, 23.506], [0.288, 0.824, 23.878], [7.578, 4.417, 18.228], [1.653, 4.323, 22.405], [2.767, 9.573, 22.119], [2.579, 0.761, 18.392], [5.489, 6.072, 21.922], [6.493, 9.454, 18.254], [8.929, 10.389, 12.072], [1.331, 4.362, 20.238], [8.347, 0.824, 23.934], [4.24, 9.573, 23.508], [6.903, 0.823, 22.408], [1.38, 2.578, 18.247], [10.376, 9.633, 19.772], [7.817, 7.91, 18.57], [9.327, 1.016, 19.659], [2.764, 2.573, 22.12], [2.768, 6.072, 22.119], [5.313, 2.539, 19.871], [5.537, 0.824, 23.88], [1.653, 0.822, 22.404], [2.681, 7.787, 18.471], [3.885, 6.104, 18.203], [8.015, 9.573, 22.125], [1.655, 7.822, 22.405], [6.599, 6.176, 18.328], [8.346, 7.82, 23.933], [0.288, 7.824, 23.877], [6.903, 4.322, 22.405], [6.142, 3.805, 16.826], [7.674, 0.705, 18.25], [0.115, 2.55, 19.854], [8.719, 1.881, 16.801], [7.065, 0.859, 11.977], [10.404, 6.876, 15.705], [3.829, 0.429, 13.497], [2.965, 6.299, 14.588], [1.366, 6.072, 18.3], [2.626, 7.999, 16.332], [6.5, 4.133, 14.457], [4.608, 2.558, 15.168], [0.239, 9.301, 11.705], [0.53, 9.24, 15.825], [4.045, 2.602, 17.924], [0.14, 3.789, 16.44], [4.378, 9.861, 15.731], [9.221, 6.309, 18.088], [7.991, 5.208, 12.285], [9.488, 4.002, 18.988], [2.434, 0.503, 16.328], [4.144, 4.244, 19.924], [4.905, 5.66, 14.454], [2.085, 1.911, 13.71], [0.707, 1.874, 11.77]]}, "structure_after_r2SCAN": {"cell_angstrom": [10.5, 10.5, 29.0], "elements": "Si O Si O O Si Si O Si O O O O Si O Si O O O O Si O Si O O Si Si Si O O O O Si O O Si O O O Si O O O Si O Si O O O O O O O Si Si O O O O O O O Si Si Si O Si O O Si O O O Hf O O O Hf Hf O Hf O O O O O O O O O O Hf O O O Hf O O O Hf O O O O O Hf O O O Hf O Hf O Hf Hf O Hf O O O O O Hf Hf O Hf Hf O O O Hf O Hf Hf O O Hf O O O Hf O Hf Hf O Th O O Th O O La O Th Th O La La O O O O O O La O", "tags": "0000110001101111111110100001111010101101010011010100110011100000000011001221112122121221222111111121221122212212212212111222111122122112212221111111111111111111111111", "positions_angstrom": [[4.75, 7.036, 8.413], [2.42, 5.132, 5.667], [0.911, 1.338, 5.932], [9.968, 1.146, 5.163], [6.772, 4.559, 9.882], [7.452, 5.767, 9.04], [4.015, 5.354, 6.045], [6.361, 6.863, 8.623], [9.177, 10.267, 5.596], [7.437, 2.143, 14.05], [7.924, 5.377, 15.813], [8.077, 5.046, 7.766], [0.092, 3.641, 9.615], [4.605, 2.941, 16.341], [4.318, 7.825, 9.769], [8.638, 1.79, 15.058], [2.193, 4.752, 10.555], [10.062, 2.545, 14.674], [4.444, 0.169, 9.072], [10.373, 8.331, 9.656], [1.328, 4.609, 9.165], [4.184, 5.686, 7.654], [3.622, 9.349, 9.63], [8.884, 2.545, 7.878], [4.571, 6.675, 5.257], [6.017, 2.934, 6.02], [1.333, 4.062, 6.261], [7.375, 3.994, 11.248], [2.214, 8.874, 8.936], [6.188, 3.24, 12.007], [1.862, 6.918, 12.292], [9.097, 10.41, 7.236], [8.453, 6.931, 16.043], [2.568, 8.235, 5.276], [5.393, 1.532, 16.632], [8.727, 3.839, 6.905], [1.82, 4.556, 13.246], [6.782, 1.253, 9.683], [7.56, 3.459, 5.815], [9.053, 6.302, 11.56], [10.188, 4.301, 6.268], [8.618, 2.915, 11.15], [1.618, 2.688, 5.426], [0.97, 7.788, 8.629], [1.093, 6.17, 8.751], [10.119, 2.45, 10.618], [4.386, 8.223, 7.353], [3.097, 9.668, 11.203], [6.209, 0.022, 7.272], [9.863, 1.039, 9.727], [0.701, 8.116, 7.094], [10.209, 9.089, 5.076], [-0.143, 5.337, 11.646], [1.461, 5.401, 11.893], [6.171, 10.5, 5.642], [0.667, 1.459, 7.532], [8.566, 6.404, 10.01], [3.735, 8.635, 13.742], [5.578, 9.7, 12.119], [5.818, 1.536, 5.181], [7.659, 10.104, 5.066], [1.819, 3.884, 7.782], [4.148, 8.184, 5.73], [5.887, 1.155, 8.382], [1.2, 8.951, 5.79], [4.926, 4.071, 5.628], [9.696, 1.158, 8.122], [5.078, 9.391, 5.141], [9.32, 7.691, 12.27], [4.033, 9.724, 12.561], [1.77, 10.483, 5.802], [5.759, 2.565, 7.591], [6.039, 8.312, 19.92], [3.658, 3.024, 23.148], [-0.343, 10.028, 21.559], [6.123, 4.938, 19.895], [1.904, 4.945, 16.104], [4.643, 10.024, 19.466], [6.324, 8.274, 22.045], [0.668, 9.993, 17.892], [3.66, 6.523, 23.146], [2.514, 1.275, 23.569], [6.518, 3.025, 18.501], [4.956, 8.273, 23.517], [0.942, 9.974, 13.637], [-0.34, 6.526, 21.559], [4.908, 10.027, 21.561], [8.762, 8.265, 19.691], [-0.295, 4.774, 23.514], [7.434, 3.024, 21.756], [7.436, 6.525, 21.754], [2.174, 4.865, 18.128], [8.456, 10.019, 17.895], [7.42, 8.135, 16.061], [3.523, 1.37, 19.526], [4.702, 6.535, 19.47], [8.864, 10.711, 15.182], [0.805, 1.241, 19.842], [7.764, 4.775, 23.567], [-0.559, 6.548, 19.411], [4.905, 3.026, 21.56], [2.516, 8.275, 23.568], [3.52, 8.267, 19.729], [0.776, 8.257, 19.862], [-0.346, 3.023, 21.556], [8.909, 3.023, 23.144], [2.513, 4.775, 23.572], [3.234, 9.994, 17.934], [4.955, 4.774, 23.516], [8.912, 10.024, 23.147], [6.05, 1.089, 19.872], [8.909, 6.523, 23.144], [-0.292, 1.276, 23.516], [7.054, 4.86, 17.865], [1.072, 4.775, 22.043], [2.186, 10.026, 21.757], [2.037, 1.225, 18.042], [4.908, 6.524, 21.56], [5.891, 9.869, 17.832], [8.821, 10.514, 12.043], [0.802, 4.788, 19.909], [7.766, 1.276, 23.571], [3.66, 10.025, 23.146], [6.322, 1.275, 22.046], [0.821, 3.054, 17.876], [9.819, 10.071, 19.426], [7.269, 8.357, 18.2], [8.777, 1.466, 19.346], [2.183, 3.026, 21.758], [2.187, 6.524, 21.757], [4.778, 2.992, 19.507], [4.956, 1.276, 23.518], [1.072, 1.274, 22.042], [2.124, 8.204, 18.22], [3.332, 6.547, 17.909], [7.434, 10.025, 21.763], [1.074, 8.275, 22.043], [6.057, 6.613, 17.969], [7.765, 8.272, 23.571], [-0.293, 8.276, 23.515], [6.322, 4.775, 22.043], [5.602, 4.228, 16.517], [7.139, 1.168, 17.916], [-0.455, 3.004, 19.476], [8.283, 2.364, 16.587], [6.932, 0.936, 11.943], [9.902, 7.127, 15.374], [3.782, 0.625, 13.381], [2.721, 6.595, 14.42], [0.8, 6.494, 17.983], [2.164, 8.364, 16.101], [6.142, 4.412, 14.117], [4.053, 2.998, 14.853], [0.111, 9.456, 11.538], [0.131, 9.498, 15.54], [3.502, 3.047, 17.598], [-0.257, 4.384, 15.933], [4.056, 10.107, 15.627], [8.661, 6.77, 17.716], [7.869, 5.269, 12.21], [8.93, 4.562, 18.799], [2.042, 0.928, 16.014], [3.607, 4.683, 19.601], [4.668, 5.99, 14.184], [1.944, 2.114, 13.69], [0.654, 1.966, 11.725]]}, "run_times": ["melt and quench of 2 cells with the learned potential PET-MAD, 64 runs (166 atoms): 2,621 to 6,286 s each on 4 vCPUs (AMD EPYC, Intel Xeon).", "r²SCAN relaxation, 128 runs (166 atoms): 142 to 2,035 s each on 16 vCPUs (AMD EPYC, Intel Xeon).", "HSE06 single point, 4 runs (166 atoms): 445 to 639 s each on 16 vCPUs (AMD EPYC)."]}